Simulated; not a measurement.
{"pair": "Zr–Hg", "atomic_numbers": [40, 80], "series": ["Short-range repulsion between Zr and another atom", "Short-range repulsion between Hg and another atom"], "about": "The energy of two neutral atoms as they're pushed together, over that of the separate atoms in the same method. It sets how an ion scatters and slows in plasma etching, sputtering and implantation. Each value is that of the lowest electronic state found with the nuclei at rest. A real collision can be too fast to stay in that state, and can eject electrons, and in a solid the neighbours change the last few eV.", "method": "All-electron calculations in PySCF, spin-unrestricted, with scalar relativity (spin-free X2C), Gaussian nuclei, density fitting and no spin–orbit coupling. The basis is Dyall's uncontracted all-electron triple-zeta one, to which we added even-tempered diffuse functions, and d and f functions in its gaps. It has no counterpoise correction. Of the functionals, r²SCAN is the main one, and only ωB97M-V has a term for dispersion.", "search": "At each distance r²SCAN searched the spins and the numbers of filled σ, π, δ and φ orbitals, in the like double-zeta basis, with real orbitals and the symmetry C2v. It moved one electron at a time, tried the neighbouring distances' configurations and orbitals, and tried opposite spins on the two atoms. The other methods ranked up to twelve of its configurations within 2 eV of its lowest, in that basis. Its own lowest few and each of theirs were then run in the triple-zeta basis, where each method gives its lowest. They all start from r²SCAN's orbitals, so they can miss a state that it puts higher or lacks, as where Hartree–Fock would part the two spins further, or slide into another of the same symmetry. No solution's stability was tested, so one may be a saddle point, and too high. For each free atom, up to eight within 2 eV were run in every method. A d-block atom was also run from every high-spin filling of its s and d orbitals, and of their hybrids. Under about 100 eV, Hartree–Fock then made a like search of its own for the pair, and gives the lower of its two results. MP2 and CCSD(T) weren't run on that search's states.", "correlated_methods": "CCSD(T) is unrestricted MP2 in the triple-zeta basis, plus the difference between CCSD(T) and MP2 in the double-zeta one, without its highest empty orbitals. For the pair it's the lowest over the configurations that are lowest in r²SCAN, ωB97M-V or MP2. A run with an amplitude over 0.6 has broken down, and isn't counted, for the pair or for an atom. CCSD(T) also needs the same Hartree–Fock determinant in both bases. So under 100 eV it isn't given where a jump in the difference between their MP2 correlation energies suggests otherwise, as at about 0.2% of points. MP2 and CCSD(T) correlate the outer 22 of the 120 electrons, and are given only at distances where a gap still lies between those and the rest. In MP2 tests of four heavy pairs that freeze shallow shells, that raised the repulsion by up to 4% at 20 to 110 eV, and by up to 16% at a few eV.", "formulas": "ZBL, Kr–C and Molière aren't calculations of this pair. They're the general screened Coulomb formulas that simulators of sputtering and implantation use, with the last two on Firsov's screening length, as in SDTrimSP's manual (Mutzke et al., report IPP 2019-02).", "numerical_checks": "A sample of 89 pairs was searched again, about twice as widely. Atoms with open d shells are the hardest to search, and there is one such atom in 39 of those pairs, and two in 14. Of the sample's 1845 distances, the second search was over 0.05 eV lower at 5 (at worst by 0.08 eV, for Mg–La at 2.2 Å, or 4% of its energy of 2.11 eV), and the first at 4 (at worst by 0.12 eV, for Br–Zr at 2 Å, or 7.1% of its energy of -1.67 eV). At 24 test geometries of 12 pairs, a much finer grid, exact integrals on the same density, and dropping fewer nearly dependent functions each moved r²SCAN's repulsion by at most 0.004 eV, and at most 0.7%.", "lab_check": "This sort of pair hasn't been checked against measurements, which we have only for pairs of noble gases. Pairs of noble gases missed our check against 26 curves of 14 pairs, which were fitted to the scattering of fast beams between 1954 and 1974, and mostly come from one review (Leonas, Sov. Phys. Usp. 15, 266 (1973)). At the middles of those curves, from 0.4 to 78 eV, r²SCAN's closest approach is off by a mean 5.4% (the mark was 5%, the signed mean is +3.7% and the worst 13%), CCSD(T)'s by 5.4% and the ZBL formula's by 9.7%. In its changes between pairs, of a mean 0.61 Å, r²SCAN is off by 21% (the mark was a third), with the right sign in 219 of the 222 over 0.1 Å.", "doubts": ["CCSD(T) puts the free Zr atom's configuration that is lowest in r²SCAN 0.7 eV over another. So the two methods' curves end in unlike atoms, and r²SCAN's last few eV are less sure, as are the formulas' errors against them."], "free_atoms_in_r²SCAN": {"Zr": {"spin": 4, "highest_filled_level_eV": -3.19, "spin_in_other_methods": {"LDA": 2, "ωB97M-V": 2, "Hartree–Fock": 2, "MP2": 2, "CCSD(T)": 2}}, "Hg": {"spin": 0, "highest_filled_level_eV": -7.01}}, "energies_eV": [{"distance_Å": 0.35, "r²SCAN": 10759.5, "LDA": 10732.8, "PBE0": 10753.3, "ωB97M-V": 10758.9, "Hartree–Fock": 10777.3, "MP2": 10769.9, "CCSD(T)": 10772.2, "ZBL": 11617.3, "Kr–C": 10346.4, "Molière": 11890.5}, {"distance_Å": 0.4, "r²SCAN": 7409.9, "LDA": 7387.8, "PBE0": 7404.5, "ωB97M-V": 7409.3, "Hartree–Fock": 7422.0, "ZBL": 7976.0, "Kr–C": 7028.2, "Molière": 8450.1}, {"distance_Å": 0.45, "r²SCAN": 5185.5, "LDA": 5168.0, "PBE0": 5181.2, "ωB97M-V": 5185.0, "Hartree–Fock": 5194.4, "ZBL": 5632.0, "Kr–C": 4905.0, "Molière": 6130.1}, {"distance_Å": 0.5, "r²SCAN": 3690.3, "LDA": 3676.5, "PBE0": 3686.9, "ωB97M-V": 3690.0, "Hartree–Fock": 3696.0, "ZBL": 4068.1, "Kr–C": 3500.5, "Molière": 4515.0}, {"distance_Å": 0.6, "r²SCAN": 2014.9, "LDA": 2004.7, "PBE0": 2012.6, "ωB97M-V": 2014.7, "Hartree–Fock": 2019.9, "ZBL": 2237.3, "Kr–C": 1879.8, "Molière": 2529.5}, {"distance_Å": 0.7, "r²SCAN": 1179.3, "LDA": 1171.2, "PBE0": 1177.6, "ωB97M-V": 1179.3, "Hartree–Fock": 1184.4, "ZBL": 1297.1, "Kr–C": 1064.6, "Molière": 1460.6}, {"distance_Å": 0.8, "r²SCAN": 707.1, "LDA": 700.6, "PBE0": 705.8, "ωB97M-V": 707.0, "Hartree–Fock": 711.6, "ZBL": 782.3, "Kr–C": 626.2, "Molière": 861.5}, {"distance_Å": 0.9, "r²SCAN": 430.5, "LDA": 425.6, "PBE0": 429.6, "ωB97M-V": 430.5, "Hartree–Fock": 433.7, "ZBL": 486.9, "Kr–C": 378.5, "Molière": 516.3}, {"distance_Å": 1.0, "r²SCAN": 268.7, "LDA": 264.8, "PBE0": 267.9, "ωB97M-V": 268.7, "Hartree–Fock": 271.1, "MP2": 269.1, "CCSD(T)": 270.0, "ZBL": 311.1, "Kr–C": 233.4, "Molière": 313.3}, {"distance_Å": 1.1, "r²SCAN": 171.7, "LDA": 168.5, "PBE0": 171.1, "ωB97M-V": 171.8, "Hartree–Fock": 174.0, "MP2": 172.0, "CCSD(T)": 173.0, "ZBL": 203.5, "Kr–C": 146.0, "Molière": 192.1}, {"distance_Å": 1.2, "r²SCAN": 112.0, "LDA": 109.2, "PBE0": 111.5, "ωB97M-V": 112.1, "Hartree–Fock": 114.3, "MP2": 112.2, "CCSD(T)": 113.2, "ZBL": 135.9, "Kr–C": 92.43, "Molière": 118.7}, {"distance_Å": 1.3, "r²SCAN": 74.24, "LDA": 71.78, "PBE0": 73.85, "ωB97M-V": 74.44, "Hartree–Fock": 76.59, "MP2": 74.4, "CCSD(T)": 75.45, "ZBL": 92.48, "Kr–C": 59.03, "Molière": 73.89}, {"distance_Å": 1.4, "r²SCAN": 49.88, "LDA": 47.72, "PBE0": 49.64, "ωB97M-V": 50.17, "Hartree–Fock": 52.26, "MP2": 49.96, "CCSD(T)": 50.99, "ZBL": 64.03, "Kr–C": 37.96, "Molière": 46.26}, {"distance_Å": 1.5, "r²SCAN": 33.75, "LDA": 31.84, "PBE0": 33.71, "ωB97M-V": 34.28, "Hartree–Fock": 36.25, "MP2": 33.84, "CCSD(T)": 34.86, "ZBL": 45.02, "Kr–C": 24.56, "Molière": 29.11}, {"distance_Å": 1.6, "r²SCAN": 22.93, "LDA": 21.2, "PBE0": 22.97, "ωB97M-V": 23.54, "Hartree–Fock": 25.49, "MP2": 23.05, "CCSD(T)": 24.04, "ZBL": 32.1, "Kr–C": 15.97, "Molière": 18.4}, {"distance_Å": 1.8, "r²SCAN": 10.47, "LDA": 9.096, "PBE0": 10.6, "ωB97M-V": 11.19, "Hartree–Fock": 12.9, "MP2": 10.69, "CCSD(T)": 11.52, "ZBL": 16.92, "Kr–C": 6.832, "Molière": 7.438}, {"distance_Å": 2.0, "r²SCAN": 4.489, "LDA": 3.412, "PBE0": 4.633, "ωB97M-V": 5.209, "Hartree–Fock": 6.54, "MP2": 4.802, "CCSD(T)": 5.446, "ZBL": 9.265, "Kr–C": 2.961, "Molière": 3.044}, {"distance_Å": 2.2, "r²SCAN": 1.607, "LDA": 0.767, "PBE0": 1.733, "ωB97M-V": 2.281, "Hartree–Fock": 3.236, "MP2": 1.978, "CCSD(T)": 2.468, "ZBL": 5.225, "Kr–C": 1.297, "Molière": 1.258}, {"distance_Å": 2.4, "r²SCAN": 0.264, "LDA": -0.383, "PBE0": 0.37, "ωB97M-V": 0.894, "Hartree–Fock": 1.538, "MP2": 0.682, "CCSD(T)": 1.064, "ZBL": 3.011, "Kr–C": 0.573, "Molière": 0.524}, {"distance_Å": 2.6, "r²SCAN": -0.306, "LDA": -0.796, "PBE0": -0.214, "ωB97M-V": 0.286, "Hartree–Fock": 0.695, "MP2": 0.157, "CCSD(T)": 0.33, "ZBL": 1.764, "Kr–C": 0.255, "Molière": 0.22}, {"distance_Å": 2.8, "r²SCAN": -0.495, "LDA": -0.859, "PBE0": -0.414, "ωB97M-V": 0.003, "Hartree–Fock": 0.296, "MP2": -0.073, "CCSD(T)": 0.048, "ZBL": 1.046, "Kr–C": 0.114, "Molière": 0.093}], "closest_approach": {"about": "The turning point of a head-on collision with that energy in the centre-of-mass frame, by interpolating each method's energies.", "values": [{"energy_eV": 1, "distance_Å": {"r²SCAN": 2.271, "LDA": 2.174, "PBE0": 2.287, "ωB97M-V": 2.378, "Hartree–Fock": 2.51, "MP2": 2.333, "CCSD(T)": 2.413, "ZBL": 2.817, "Kr–C": 2.263, "Molière": 2.252}, "formulas'_errors_in_%_of_r²SCAN's_distance": {"ZBL": 24.0, "Kr–C": -0.3, "Molière": -0.8}, "of_the_methods_but_Hartree–Fock": {"spread_in_%_of_r²SCAN's_distance": 10.5, "against_ZBL": "all stop the atoms closer together"}}, {"energy_eV": 3, "distance_Å": {"r²SCAN": 2.085, "LDA": 2.023, "PBE0": 2.094, "ωB97M-V": 2.136, "Hartree–Fock": 2.221, "MP2": 2.109, "CCSD(T)": 2.152, "ZBL": 2.401, "Kr–C": 1.997, "Molière": 2.003}, "formulas'_errors_in_%_of_r²SCAN's_distance": {"ZBL": 15.2, "Kr–C": -4.2, "Molière": -3.9}, "of_the_methods_but_Hartree–Fock": {"spread_in_%_of_r²SCAN's_distance": 6.2, "against_ZBL": "all stop the atoms closer together"}}, {"energy_eV": 10, "distance_Å": {"r²SCAN": 1.811, "LDA": 1.778, "PBE0": 1.815, "ωB97M-V": 1.83, "Hartree–Fock": 1.875, "MP2": 1.817, "CCSD(T)": 1.838, "ZBL": 1.974, "Kr–C": 1.71, "Molière": 1.734}, "formulas'_errors_in_%_of_r²SCAN's_distance": {"ZBL": 9.0, "Kr–C": -5.6, "Molière": -4.3}, "of_the_methods_but_Hartree–Fock": {"spread_in_%_of_r²SCAN's_distance": 3.3, "against_ZBL": "all stop the atoms closer together"}}, {"energy_eV": 30, "distance_Å": {"r²SCAN": 1.53, "LDA": 1.515, "PBE0": 1.53, "ωB97M-V": 1.535, "Hartree–Fock": 1.553, "MP2": 1.531, "CCSD(T)": 1.54, "ZBL": 1.62, "Kr–C": 1.454, "Molière": 1.493}, "formulas'_errors_in_%_of_r²SCAN's_distance": {"ZBL": 5.9, "Kr–C": -5.0, "Molière": -2.4}, "of_the_methods_but_Hartree–Fock": {"spread_in_%_of_r²SCAN's_distance": 1.7, "against_ZBL": "all stop the atoms closer together"}}, {"energy_eV": 100, "distance_Å": {"r²SCAN": 1.227, "LDA": 1.221, "PBE0": 1.226, "ωB97M-V": 1.228, "Hartree–Fock": 1.233, "MP2": 1.228, "CCSD(T)": 1.23, "ZBL": 1.279, "Kr–C": 1.183, "Molière": 1.236}, "formulas'_errors_in_%_of_r²SCAN's_distance": {"ZBL": 4.3, "Kr–C": -3.6, "Molière": 0.7}, "of_the_methods_but_Hartree–Fock": {"spread_in_%_of_r²SCAN's_distance": 0.8, "against_ZBL": "all stop the atoms closer together"}}, {"energy_eV": 300, "distance_Å": {"r²SCAN": 0.976, "LDA": 0.973, "PBE0": 0.976, "ωB97M-V": 0.976, "Hartree–Fock": 0.978, "ZBL": 1.008, "Kr–C": 0.948, "Molière": 1.009}, "formulas'_errors_in_%_of_r²SCAN's_distance": {"ZBL": 3.3, "Kr–C": -2.9, "Molière": 3.3}, "of_the_methods_but_Hartree–Fock": {"spread_in_%_of_r²SCAN's_distance": 0.3, "against_ZBL": "all stop the atoms closer together"}}, {"energy_eV": 1000, "distance_Å": {"r²SCAN": 0.732, "LDA": 0.73, "PBE0": 0.732, "ωB97M-V": 0.732, "Hartree–Fock": 0.733, "ZBL": 0.751, "Kr–C": 0.711, "Molière": 0.771}, "formulas'_errors_in_%_of_r²SCAN's_distance": {"ZBL": 2.6, "Kr–C": -2.8, "Molière": 5.4}, "of_the_methods_but_Hartree–Fock": {"spread_in_%_of_r²SCAN's_distance": 0.2, "against_ZBL": "all stop the atoms closer together"}}, {"energy_eV": 3000, "distance_Å": {"r²SCAN": 0.533, "LDA": 0.532, "PBE0": 0.532, "ωB97M-V": 0.533, "Hartree–Fock": 0.533, "ZBL": 0.55, "Kr–C": 0.524, "Molière": 0.57}, "formulas'_errors_in_%_of_r²SCAN's_distance": {"ZBL": 3.2, "Kr–C": -1.6, "Molière": 7.0}, "of_the_methods_but_Hartree–Fock": {"spread_in_%_of_r²SCAN's_distance": 0.1, "against_ZBL": "all stop the atoms closer together"}}]}, "momentum_transfer_cross_section": {"about": "The classical scattering integral of 1 − cos θ over the impact area, at that energy in the centre-of-mass frame, by our own quadrature. A calculated curve counts only where it's positive, so the pair's attraction is left out. The nuclear stopping is the energy that the moving atom loses to one at rest, integrated over the impact area, and so is that area times half its loss in a head-on collision. It's for the elements' mean masses, and leaves out electronic stopping.", "values": [{"energy_eV": 100, "area_Å²": {"r²SCAN": 5.43, "LDA": 5.37, "PBE0": 5.42, "ωB97M-V": 5.42, "Hartree–Fock": 5.49, "MP2": 5.42, "CCSD(T)": 5.45, "ZBL": 5.91, "Kr–C": 4.97, "Molière": 5.36}, "formulas'_errors_in_%_of_r²SCAN's_area": {"ZBL": 8.8, "Kr–C": -8.4, "Molière": -1.2}, "nuclear_stopping": {"Zr on Hg": {"energy_in_the_laboratory_eV": 145, "eV_Å²": {"r²SCAN": 339.0, "ZBL": 369.0}}, "Hg on Zr": {"energy_in_the_laboratory_eV": 320, "eV_Å²": {"r²SCAN": 746.0, "ZBL": 812.0}}}}, {"energy_eV": 300, "area_Å²": {"r²SCAN": 3.49, "LDA": 3.47, "PBE0": 3.48, "ωB97M-V": 3.49, "Hartree–Fock": 3.5, "ZBL": 3.74, "Kr–C": 3.28, "Molière": 3.66}, "formulas'_errors_in_%_of_r²SCAN's_area": {"ZBL": 7.1, "Kr–C": -6.2, "Molière": 4.8}, "nuclear_stopping": {"Zr on Hg": {"energy_in_the_laboratory_eV": 436, "eV_Å²": {"r²SCAN": 655.0, "ZBL": 701.0}}, "Hg on Zr": {"energy_in_the_laboratory_eV": 960, "eV_Å²": {"r²SCAN": 1440.0, "ZBL": 1540.0}}}}, {"energy_eV": 1000, "area_Å²": {"r²SCAN": 2.02, "LDA": 2.02, "PBE0": 2.02, "ωB97M-V": 2.02, "Hartree–Fock": 2.03, "ZBL": 2.13, "Kr–C": 1.91, "Molière": 2.22}, "formulas'_errors_in_%_of_r²SCAN's_area": {"ZBL": 5.3, "Kr–C": -5.6, "Molière": 9.7}, "nuclear_stopping": {"Zr on Hg": {"energy_in_the_laboratory_eV": 1455, "eV_Å²": {"r²SCAN": 1270.0, "ZBL": 1330.0}}, "Hg on Zr": {"energy_in_the_laboratory_eV": 3199, "eV_Å²": {"r²SCAN": 2780.0, "ZBL": 2930.0}}}}, {"energy_eV": 3000, "area_Å²": {"r²SCAN": 1.12, "LDA": 1.12, "PBE0": 1.12, "ωB97M-V": 1.12, "Hartree–Fock": 1.12, "ZBL": 1.19, "Kr–C": 1.07, "Molière": 1.27}, "formulas'_errors_in_%_of_r²SCAN's_area": {"ZBL": 5.8, "Kr–C": -4.1, "Molière": 13.7}, "nuclear_stopping": {"Zr on Hg": {"energy_in_the_laboratory_eV": 4364, "eV_Å²": {"r²SCAN": 2100.0, "ZBL": 2220.0}}, "Hg on Zr": {"energy_in_the_laboratory_eV": 9597, "eV_Å²": {"r²SCAN": 4620.0, "ZBL": 4890.0}}}}]}, "electronic_states": {"about": "In r²SCAN. The screening is the energy as a share of the bare nuclei's repulsion. The spin is the excess of electrons with one spin over those with the other, or 2S. Where S² is well over S(S + 1), the determinant mixes several spin states, and its spin needn't be the true ground state's. Other methods' spins are given where their lowest configuration's differs. A dipole is positive if the second atom's end is. The next configuration's energy is over the lowest's, and is given only where one that was run lies within 1 eV. It has to differ in its numbers of σ, π, δ or φ electrons, or of doubly filled orbitals.", "values": [{"distance_Å": 0.35, "screening": 0.0817, "electrons": "40 σ, 48 π, 24 δ, 8 φ", "spin": 0, "S²": 0.0, "highest_filled_level_eV": -2.36, "dipole_D": -0.9, "spin_in_other_methods": {"Hartree–Fock": 2}, "next_configuration_eV": 0.47, "starts_tried": 18}, {"distance_Å": 0.4, "screening": 0.0643, "electrons": "42 σ, 49 π, 23 δ, 6 φ", "spin": 4, "S²": 6.01, "highest_filled_level_eV": -2.6, "dipole_D": -5.13, "spin_in_other_methods": {"LDA": 2, "Hartree–Fock": 6}, "next_configuration_eV": 0.18, "starts_tried": 25}, {"distance_Å": 0.45, "screening": 0.0506, "electrons": "42 σ, 50 π, 23 δ, 5 φ", "spin": 2, "S²": 2.96, "highest_filled_level_eV": -2.78, "dipole_D": -1.62, "spin_in_other_methods": {"Hartree–Fock": 4}, "next_configuration_eV": 0.09, "starts_tried": 24}, {"distance_Å": 0.5, "screening": 0.04, "electrons": "43 σ, 50 π, 23 δ, 4 φ", "spin": 4, "S²": 6.01, "highest_filled_level_eV": -3.01, "dipole_D": -2.23, "next_configuration_eV": 0.47, "starts_tried": 26}, {"distance_Å": 0.6, "screening": 0.0262, "electrons": "44 σ, 50 π, 22 δ, 4 φ", "spin": 4, "S²": 6.02, "highest_filled_level_eV": -3.24, "dipole_D": -5.77, "next_configuration_eV": 0.21, "starts_tried": 22}, {"distance_Å": 0.7, "screening": 0.0179, "electrons": "44 σ, 50 π, 22 δ, 4 φ", "spin": 4, "S²": 6.01, "highest_filled_level_eV": -3.21, "dipole_D": -5.29, "spin_in_other_methods": {"ωB97M-V": 2}, "next_configuration_eV": 0.2, "starts_tried": 22}, {"distance_Å": 0.8, "screening": 0.0123, "electrons": "44 σ, 51 π, 21 δ, 4 φ", "spin": 2, "S²": 2.01, "highest_filled_level_eV": -3.71, "dipole_D": -5.27, "spin_in_other_methods": {"ωB97M-V": 0}, "next_configuration_eV": 0.16, "starts_tried": 21}, {"distance_Å": 0.9, "screening": 0.00841, "electrons": "44 σ, 51 π, 21 δ, 4 φ", "spin": 2, "S²": 2.01, "highest_filled_level_eV": -3.6, "dipole_D": -5.28, "spin_in_other_methods": {"Hartree–Fock": 4}, "next_configuration_eV": 0.11, "starts_tried": 19}, {"distance_Å": 1.0, "screening": 0.00583, "electrons": "44 σ, 50 π, 22 δ, 4 φ", "spin": 4, "S²": 6.02, "highest_filled_level_eV": -2.65, "dipole_D": -4.24, "spin_in_other_methods": {"LDA": 2, "ωB97M-V": 2, "MP2": 2, "CCSD(T)": 2}, "next_configuration_eV": 0.02, "starts_tried": 21}, {"distance_Å": 1.1, "screening": 0.0041, "electrons": "44 σ, 50 π, 22 δ, 4 φ", "spin": 4, "S²": 6.02, "highest_filled_level_eV": -2.91, "dipole_D": -4.67, "next_configuration_eV": 0.18, "starts_tried": 20}, {"distance_Å": 1.2, "screening": 0.00292, "electrons": "44 σ, 50 π, 22 δ, 4 φ", "spin": 4, "S²": 6.01, "highest_filled_level_eV": -3.14, "dipole_D": -5.13, "next_configuration_eV": 0.2, "starts_tried": 21}, {"distance_Å": 1.3, "screening": 0.00209, "electrons": "44 σ, 50 π, 22 δ, 4 φ", "spin": 4, "S²": 6.01, "highest_filled_level_eV": -3.27, "dipole_D": -5.51, "next_configuration_eV": 0.11, "starts_tried": 23}, {"distance_Å": 1.4, "screening": 0.00152, "electrons": "45 σ, 50 π, 21 δ, 4 φ", "spin": 4, "S²": 6.01, "highest_filled_level_eV": -4.23, "dipole_D": -2.35, "next_configuration_eV": 0.07, "starts_tried": 24}, {"distance_Å": 1.5, "screening": 0.0011, "electrons": "45 σ, 50 π, 21 δ, 4 φ", "spin": 4, "S²": 6.01, "highest_filled_level_eV": -4.23, "dipole_D": -2.65, "next_configuration_eV": 0.3, "starts_tried": 23}, {"distance_Å": 1.6, "screening": 0.000796, "electrons": "45 σ, 50 π, 21 δ, 4 φ", "spin": 4, "S²": 6.01, "highest_filled_level_eV": -4.19, "dipole_D": -2.67, "next_configuration_eV": 0.55, "starts_tried": 23}, {"distance_Å": 1.8, "screening": 0.000409, "electrons": "45 σ, 50 π, 21 δ, 4 φ", "spin": 4, "S²": 6.01, "highest_filled_level_eV": -4.02, "dipole_D": -2.21, "next_configuration_eV": 0.74, "starts_tried": 22}, {"distance_Å": 2.0, "screening": 0.000195, "electrons": "45 σ, 50 π, 21 δ, 4 φ", "spin": 4, "S²": 6.01, "highest_filled_level_eV": -3.9, "dipole_D": -1.62, "next_configuration_eV": 0.79, "starts_tried": 19}, {"distance_Å": 2.2, "screening": 7.67e-05, "electrons": "45 σ, 50 π, 21 δ, 4 φ", "spin": 4, "S²": 6.01, "highest_filled_level_eV": -3.75, "dipole_D": -1.12, "next_configuration_eV": 0.6, "starts_tried": 18}, {"distance_Å": 2.4, "screening": 1.38e-05, "electrons": "45 σ, 50 π, 21 δ, 4 φ", "spin": 4, "S²": 6.01, "highest_filled_level_eV": -3.66, "dipole_D": -0.8, "next_configuration_eV": 0.41, "starts_tried": 19}, {"distance_Å": 2.6, "screening": -1.73e-05, "electrons": "45 σ, 50 π, 21 δ, 4 φ", "spin": 4, "S²": 6.01, "highest_filled_level_eV": -3.59, "dipole_D": -0.64, "spin_in_other_methods": {"ωB97M-V": 2, "CCSD(T)": 2}, "next_configuration_eV": 0.27, "starts_tried": 22}, {"distance_Å": 2.8, "screening": -3.01e-05, "electrons": "45 σ, 50 π, 21 δ, 4 φ", "spin": 4, "S²": 6.01, "highest_filled_level_eV": -3.52, "dipole_D": -0.57, "spin_in_other_methods": {"ωB97M-V": 2, "MP2": 2, "CCSD(T)": 2}, "next_configuration_eV": 0.18, "starts_tried": 22}]}, "convergence_with_the_basis": [{"distance_Å": 0.5, "r²SCAN_eV": {"double_zeta": 3716.0, "triple_zeta": 3690.3, "quadruple_zeta": 3683.7}, "triple_over_quadruple_in_%": 0.2}, {"distance_Å": 1.0, "r²SCAN_eV": {"double_zeta": 271.5, "triple_zeta": 268.7, "quadruple_zeta": 267.2}, "triple_over_quadruple_in_%": 0.6}, {"distance_Å": 1.5, "r²SCAN_eV": {"double_zeta": 34.3, "triple_zeta": 33.75, "quadruple_zeta": 33.5}, "triple_over_quadruple_in_%": 0.8}, {"distance_Å": 2.0, "r²SCAN_eV": {"double_zeta": 4.576, "triple_zeta": 4.489, "quadruple_zeta": 4.459}, "triple_over_quadruple_in_%": 0.7}], "against_VASP": {"about": "How close VASP's PAW files can come. These are other runs than those above: r²SCAN without spin and with Fermi smearing of 0.3 eV, for the pair and its atoms, so that both codes treat spin and occupations alike. The values are free energies. VASP had its PBE-made files, a cubic box of 11 Å and the stated cutoff. Its error is against PySCF with all electrons, and includes those of its frozen cores, its overlapping spheres, its cutoff and its box, and that of PySCF's basis. The box's reached 3.5% in tests with Cs, at 3 eV. VASP's error is given as a percentage only where the all-electron repulsion is over 3 eV. A null is a run that didn't converge or finish, as VASP's may not where its spheres overlap far.", "values": [{"distance_Å": 1.1, "all_electrons_eV": 171.0, "VASP_eV": {"Zr_sv and Hg at 400 eV": 144.0, "Zr_sv_GW and Hg_sv_GW at 900 eV": 179.3}, "error_in_%": {"Zr_sv and Hg at 400 eV": -15.8, "Zr_sv_GW and Hg_sv_GW at 900 eV": 4.9}}, {"distance_Å": 1.2, "all_electrons_eV": 111.5, "VASP_eV": {"Zr_sv and Hg at 400 eV": 100.6, "Zr_sv_GW and Hg_sv_GW at 900 eV": 116.7}, "error_in_%": {"Zr_sv and Hg at 400 eV": -9.8, "Zr_sv_GW and Hg_sv_GW at 900 eV": 4.7}}, {"distance_Å": 1.3, "all_electrons_eV": 73.79, "VASP_eV": {"Zr_sv and Hg at 400 eV": 71.7, "Zr_sv_GW and Hg_sv_GW at 900 eV": 76.65}, "error_in_%": {"Zr_sv and Hg at 400 eV": -2.8, "Zr_sv_GW and Hg_sv_GW at 900 eV": 3.9}}, {"distance_Å": 1.4, "all_electrons_eV": 49.43, "VASP_eV": {"Zr_sv and Hg at 400 eV": 50.56, "Zr_sv_GW and Hg_sv_GW at 900 eV": 50.74}, "error_in_%": {"Zr_sv and Hg at 400 eV": 2.3, "Zr_sv_GW and Hg_sv_GW at 900 eV": 2.7}}, {"distance_Å": 1.5, "all_electrons_eV": 33.39, "VASP_eV": {"Zr_sv and Hg at 400 eV": 35.05, "Zr_sv_GW and Hg_sv_GW at 900 eV": 33.87}, "error_in_%": {"Zr_sv and Hg at 400 eV": 5.0, "Zr_sv_GW and Hg_sv_GW at 900 eV": 1.5}}, {"distance_Å": 1.6, "all_electrons_eV": 22.63, "VASP_eV": {"Zr_sv and Hg at 400 eV": 24.05, "Zr_sv_GW and Hg_sv_GW at 900 eV": 22.79}, "error_in_%": {"Zr_sv and Hg at 400 eV": 6.3, "Zr_sv_GW and Hg_sv_GW at 900 eV": 0.7}}, {"distance_Å": 1.8, "all_electrons_eV": 10.25, "VASP_eV": {"Zr_sv and Hg at 400 eV": 11.03, "Zr_sv_GW and Hg_sv_GW at 900 eV": 10.29}, "error_in_%": {"Zr_sv and Hg at 400 eV": 7.6, "Zr_sv_GW and Hg_sv_GW at 900 eV": 0.4}}, {"distance_Å": 2.0, "all_electrons_eV": 4.325, "VASP_eV": {"Zr_sv and Hg at 400 eV": 4.683, "Zr_sv_GW and Hg_sv_GW at 900 eV": 4.357}, "error_in_%": {"Zr_sv and Hg at 400 eV": 8.3, "Zr_sv_GW and Hg_sv_GW at 900 eV": 0.7}}, {"distance_Å": 2.2, "all_electrons_eV": 1.514, "VASP_eV": {"Zr_sv and Hg at 400 eV": 1.667, "Zr_sv_GW and Hg_sv_GW at 900 eV": 1.546}}, {"distance_Å": 2.4, "all_electrons_eV": 0.24, "VASP_eV": {"Zr_sv and Hg at 400 eV": 0.318, "Zr_sv_GW and Hg_sv_GW at 900 eV": 0.273}}]}, "run_times": ["a free atom's levels in PySCF, in r²SCAN and then Hartree–Fock, to choose its frozen core, 2 runs (1 atoms): 7 to 8 s each on 16 vCPUs (AMD EPYC).", "all-electron runs of a free atom in PySCF: a search of its configurations in r²SCAN, and then LDA, PBE0, ωB97M-V, Hartree–Fock, MP2 and CCSD(T), 2 runs (1 atoms): 48 to 117 s each on 16 vCPUs (AMD EPYC, Intel Xeon).", "all-electron runs of the pair at each distance in PySCF: a search of its configurations in r²SCAN, and then LDA, PBE0, ωB97M-V, Hartree–Fock, MP2 and CCSD(T) (2 atoms): 7,293 s on 32 vCPUs (AMD EPYC).", "a search of the pair's configurations, in all-electron Hartree–Fock in PySCF (2 atoms): 6,257 s on 32 vCPUs (AMD EPYC).", "all-electron runs of a free atom in PySCF, from each high-spin filling of its s and d orbitals: r²SCAN, LDA, PBE0, ωB97M-V, Hartree–Fock, MP2 and CCSD(T) (1 atoms): 197 s on 16 vCPUs (Intel Xeon).", "all-electron r²SCAN single points without spin in PySCF, of the pair and its atoms (2 atoms): 498 s on 16 vCPUs (Intel Xeon)."]}